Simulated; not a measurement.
{"formula": "BaTa5O8", "space_group": "P4/m", "property": "relaxed structure and formation energy", "method": {"name": "r²SCAN", "program": "dft", "known_error": "On oxides and halides in our tests, it missed measured formation enthalpies by 0.07 eV per atom and volumes by 1% on average. Its competing phases and elements may have used any of our builds. Put on one zero, their energies agreed within 0.13 meV per atom in nine of ten, but about one magnetic run in fifty ended in another state."}, "notes": ["A learned potential took the relaxation's first steps, and DFT finished it. No distortion of lower symmetry was looked for, except any that an order of spins or orbitals brings, so the crystal may be unstable against one.", "The values with spin–orbit coupling rest on a further run, with no atom moved. All the others leave it out.", "The hull is built from a list of measured and predicted phases of these elements, in the same method. Most of those were relaxed by a learned potential and then loosely by DFT, which in a few left the potential's cell as it was.", "In our tests the cohesive energies of 22 transition metals missed by 0.4 eV per atom on average, and a compound carries its elements' errors in proportion.", "The states at the Fermi level are averaged over about 0.1 eV.", "A label such as Ta1 counts that element's sites, in the structure's order.", "The formation energy is relative to bcc Ba, bcc Ta and O₂ molecules.", "Our list of phases has no other structure of this formula, so none was compared."], "values": {"formation_energy_eV_per_atom": -2.745, "energy_above_hull_meV_per_atom": 5, "cohesive_energy_eV_per_atom": 7.36, "band_gap_eV": 0.0, "states_at_fermi_level_per_eV_per_atom": 0.13, "unenhanced_sommerfeld_coefficient_mJ_per_K2_per_mol_of_atoms": 0.3, "density_g_per_cm3": 10.82, "volume_Å3_per_atom": 12.83, "magnetic_order": "none", "formation_energy_with_spin_orbit_eV_per_atom": -2.742, "band_gap_with_spin_orbit_eV": 0.0, "states_at_fermi_level_with_spin_orbit_per_eV_per_atom": 0.12, "dimensions_of_bonding": 3, "is_polar": false, "nearest_neighbours_Å": {"Ta–O": 2.06, "Ba–O": 2.88}, "neighbours": {"Ba": "12 O (4 at 2.88 and 8 at 2.94 Å) [BaO₁₂ cuboctahedron]", "Ta1": "4 O at 2.11 Å and 8 Ta at 2.86 Å", "Ta2": "5 O at 2.06 to 2.16 Å and 4 Ta (2 at 2.83 and 2 at 2.86 Å) [TaO₅ square pyramid]", "O1": "3 Ta (2 at 2.06 and 1 at 2.11 Å) and 1 Ba at 2.88 Å", "O2": "3 Ta (1 at 2.09, 1 at 2.11 and 1 at 2.16 Å) and 2 Ba at 2.94 Å"}, "shortest_distances_of_other_pairs_Å": {"Ba–Ta": 3.64}, "lowest_mixture_of_other_formulas": [{"formula": "BaTa2O6", "space_group": "Pbam", "share_of_atoms": 0.482, "formation_energy_eV_per_atom": -3.283, "structure_is_by_analogy": true}, {"formula": "BaTa8O14", "space_group": "Pbam", "share_of_atoms": 0.411, "formation_energy_eV_per_atom": -2.839, "structure_is_by_analogy": true}, {"formula": "Ta", "space_group": "P-42_1m", "share_of_atoms": 0.107, "formation_energy_eV_per_atom": -0.01, "lies_below_the_elements_reference": true, "structure_is_from": "the Materials Project"}], "energy_above_that_mixture_meV_per_atom": 5}, "structure": {"cell": {"a": 6.615, "c": 4.105}, "sites": [["Ba", "1a", 0, 0, 0], ["Ta", "1c", 0.5, 0.5, 0], ["Ta", "4k", 0.2149, 0.4, 0.5], ["O", "4j", 0.2026, 0.3848, 0], ["O", "4k", 0.0966, 0.6962, 0.5]], "relaxed_in": "r²SCAN", "before_relaxation": {"source": "a guess, made by putting other elements into another crystal's structure, and relaxing or resizing it with learned potentials", "space_group": "P4/m", "cell": {"a": 6.608, "c": 4.107}, "sites": [["Ba", "1a", 0, 0, 0], ["Ta", "1c", 0.5, 0.5, 0], ["Ta", "4k", 0.2147, 0.3999, 0.5], ["O", "4j", 0.2033, 0.3885, 0], ["O", "4k", 0.0964, 0.6981, 0.5]]}}, "notes_on_the_results": {"notes": ["Through its 12 O, Ba shares faces with 2 Ba and 8 Ta, and corners with 12 Ta. Through its 4 O, Ta1 shares corners with 4 Ba and 8 Ta (Ta–O–Ta 87°). Through its 5 O, Ta2 shares faces with 2 Ba, an edge with 1 Ta, and corners with 2 Ba and 8 Ta (Ta–O–Ta 85 to 179°).", "The relaxed crystal is itself among the listed phases, one built by analogy with a form of BaNb₅O₈.", "No lower state came from starting with parallel or opposed spins."]}, "run_times": {"relaxation_and_ground_state": ["The learned potential PET-MAD, first guess at the structure, which DFT may not use (14 atoms): 12 s on 4 vCPUs (AMD EPYC).", "r²SCAN single point, 9 runs (14 atoms): from 7 s (90 k-points, light settings) to 29 s (90 k-points, spin-polarised, light settings) on 4 vCPUs (AMD EPYC), summing to 2.2 min.", "r²SCAN single point, 5 runs: from 7 s (28 atoms, 63 k-points, spin-polarised, light settings) to 12 s (28 atoms, 54 k-points, spin-polarised, light settings) on 16 vCPUs (AMD EPYC), summing to 51 s.", "r²SCAN relaxation, 2 runs (14 atoms): 9 s (192 k-points, 6 steps) and 13 s (504 k-points, 4 steps) on 16 vCPUs (AMD EPYC).", "r²SCAN single point with band energies (14 atoms, 250 k-points, bands at 176 k-points): 12 s on 16 vCPUs (AMD EPYC).", "r²SCAN single point with density of states (14 atoms, 108 k-points, 864-point k-mesh for the density of states): 13 s on 16 vCPUs (AMD EPYC).", "r²SCAN+SOC single point with density of states (14 atoms, 108 k-points, 864-point k-mesh for the density of states): 27 s on 16 vCPUs (AMD EPYC).", "Together these used 43 vCPU-minutes."]}}